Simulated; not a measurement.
{"formula": "Ba2YAg5S6", "space_group": "C2/m", "property": "electric field gradients and quadrupole couplings", "method": {"name": "r²SCAN", "program": "dft", "known_error": "In our tests on 74 crystals, 83 quadrupole couplings of various elements lay typically 10% from the measured ones, and within 25% four times in five, though small ones can be far off."}, "notes": ["The gradients are for atoms at rest. Vzz is the tensor's principal value of largest size. A coupling is the size of eQVzz/h, for the isotope's tabulated quadrupole moment Q (Stone, IAEA, INDC(NDS)-0833, 2021). A site's number counts its element's sites in the structure's order.", "The remaining notes are on the crystal's structure and ground state.", "r²SCAN puts Cu's and Ag's filled d levels too high, so such a compound's gap is typically 0.6 to 1.1 eV too narrow, and can close."], "values": {"sites": {"Ag1": {"Vzz_1e21_V_per_m2": -15.3, "asymmetry": 0.23}, "Ag2": {"Vzz_1e21_V_per_m2": 1.75, "asymmetry": 0.19}, "Ag3": {"Vzz_1e21_V_per_m2": 9.07, "asymmetry": 0.3}, "Ba": {"Vzz_1e21_V_per_m2": 2.64, "asymmetry": 0.28, "isotope": "137Ba", "quadrupole_coupling_size_MHz": 15.1, "highest_NQR_line_MHz": 7.63}, "Y": {"Vzz_1e21_V_per_m2": 2.72, "asymmetry": 0.43}, "S1": {"Vzz_1e21_V_per_m2": 2.6, "asymmetry": 0.79, "Vzz_axis": "towards a neighbouring Ag", "isotope": "33S", "quadrupole_coupling_size_MHz": 4.35, "highest_NQR_line_MHz": 2.39}, "S2": {"Vzz_1e21_V_per_m2": 4.46, "asymmetry": 0.5, "Vzz_axis": "at 19° to its shortest bond (to Ag)", "isotope": "33S", "quadrupole_coupling_size_MHz": 7.48, "highest_NQR_line_MHz": 3.9}, "S3": {"Vzz_1e21_V_per_m2": -1.4, "asymmetry": 0.48, "Vzz_axis": "at 54° to its shortest bond (to Ag)", "isotope": "33S", "quadrupole_coupling_size_MHz": 2.35, "highest_NQR_line_MHz": 1.22}}}, "structure": {"cell": {"a": 13.945, "b": 4.183, "c": 11.222, "beta": 95.14}, "sites": [["Ag", "2a", 0, 0, 0], ["Ag", "4i", 0.0185, 0, 0.2521], ["Ag", "4i", 0.3558, 0, 0.0421], ["Ba", "4i", 0.2537, 0, 0.7036], ["Y", "2d", 0, 0.5, 0.5], ["S", "4i", 0.1253, 0, 0.4527], ["S", "4i", 0.1586, 0, 0.1007], ["S", "4i", 0.4126, 0, 0.2674]], "relaxed_in": "r²SCAN", "starting_structure": "a calculated one from the Materials Project"}, "ground_state": {"method": "r²SCAN", "program": "dft", "energy_above_hull_meV_per_atom": 0, "magnetic_order": "none"}, "notes_on_the_results": {"notes": ["By Löwdin's projections, S1's p orbital along the axis of Vzz holds 1.61 electrons, and the two across it 1.63 each on average; S2's p orbital along the axis of Vzz holds 1.58 electrons, and the two across it 1.67 each on average; S3's p orbital along the axis of Vzz holds 1.65 electrons, and the two across it 1.63 each on average. These counts move charge from anions to cations, so they compare only between sites with like neighbours, and to about 0.03 electron. So small an imbalance says little about the gradient."]}, "run_times": {"this_property": ["r²SCAN single point with electric field gradients (14 atoms, 144 k-points): 5 s on 16 vCPUs (AMD EPYC).", "r²SCAN single point (14 atoms, 144 k-points): 10 s on 16 vCPUs (AMD EPYC).", "Together these used 4.0 vCPU-minutes."]}}